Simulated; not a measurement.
{"formula": "C2H9Cl2NNiO4", "space_group": "P2_1", "property": "band gap", "method": {"name": "HSE06, without phonons or spin–orbit coupling", "program": "dft", "known_error": "In our tests on 44 magnetic insulators of 3d metals, HSE06 missed the measured gap, mostly an edge of absorption, by 0.7 eV on average, and was usually too wide."}, "notes": ["The least direct gap is taken within one spin.", "HSE06's band edges were sought on its k-mesh, at points where the ground state's bands lie at or near their edges, and where its own levels pointed to a narrower gap. So a place that symmetry doesn't fix is usually taken from those bands, and is only rough.", "Excitations within a partly filled d shell can absorb light far below this gap.", "Coordinates of k are in the reciprocal axes of the conventional cell.", "The remaining notes are on the crystal's structure and ground state.", "r²SCAN+U+rVV10 can choose the wrong magnetic order, or give one to a crystal that really has none."], "caution": "The crystal's structure or ground state is in some doubt; see the notes after the results.", "structure": {"cell": {"a": 8.127, "b": 5.372, "c": 8.282, "beta": 90.51}, "sites": [["N", "2a", 0.1594, 0, 0.3622], ["H", "2a", 0.0751, 0.8752, 0.3153], ["H", "2a", 0.0978, 0.5261, 0.0325], ["H", "2a", 0.1217, 0.6845, 0.8746], ["H", "2a", 0.1298, 0.1749, 0.3211], ["H", "2a", 0.1452, 0.0004, 0.4855], ["H", "2a", 0.3479, 0.7323, 0.3417], ["H", "2a", 0.373, 0.8124, 0.7188], ["H", "2a", 0.4156, 1.0337, 0.3922], ["H", "2a", 0.4704, 0.9071, 0.8729], ["Ni", "2a", 0.2866, 0.2529, 0.8371], ["C", "2a", 0.3292, 0.9293, 0.3167], ["C", "2a", 0.3623, 0.9849, 0.1411], ["O", "2a", 0.1671, 0.5479, 0.938], ["O", "2a", 0.2547, 0.1048, 0.0639], ["O", "2a", 0.4304, 0.9563, 0.7646], ["O", "2a", 0.5032, 0.4129, 0.9178], ["Cl", "2a", 0.0374, 0.0185, 0.7503], ["Cl", "2a", 0.2716, 0.4719, 0.5897]], "relaxed_in": "r²SCAN+U+rVV10 (U = 2.4 eV on Ni)", "starting_structure": "a measured one from the Crystallography Open Database"}, "values": {"band_gap_eV": 5.19, "gap_type": "between opposite spins", "valence_top_at": "near k = (0.38, 0, 0.41)", "conduction_bottom_at": "zone-boundary point k = (0.5, 0, 0)", "least_direct_gap_eV": 5.53, "least_direct_gap_at": "near k = (0.43, 0, 0.19)", "sizes_of_the_largest_moments_within_atomic_spheres_μB": {"Ni": 1.72}}, "ground_state": {"method": "r²SCAN+U+rVV10", "program": "dft", "energy_above_hull_meV_per_atom": 66, "band_gap_eV": 4.01, "magnetic_order": "ferromagnetic", "kind_of_order_is_decided_in_this_method": false}, "notes_on_the_results": {"notes": ["The valence top is in the majority spin, and the conduction bottom in the other.", "The remaining notes are on the crystal's structure and ground state.", "The magnetic order is undecided, since the lowest states are too close to rank with confidence.", "The gap depends on the order: in r²SCAN+U+rVV10 and on the same k-points, another state, with opposed spins and no net moment, has a gap that is 0.09 eV wider."]}, "run_times": {"this_property": ["HSE06 single point with band energies (38 atoms, 18 k-points, bands at 10 k-points, spin-polarised): 1.7 min on 16 vCPUs (AMD EPYC)."]}}